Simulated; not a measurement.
{"material": "amorphous SiO₂/largely crystalline HfO₂ with an oxide layer of 50% Sc and 50% Sr", "family": "dipole layers between amorphous silica and largely crystalline hafnia", "design": {"dopant": "Sr", "codopant": "Sc", "share": 50}, "added_cations_1e14_per_cm2": {"Sc": 3.63, "Sr": 3.63}, "method": "Learned potentials made this structure. NEP89 quenched the two films, and PET-MAD relaxed them, and then, with every mass set to 25 u, melted the middle of the stack at 5000 K, held it at 3200 K for 4.5 ps, cooled it to 1400 K in 9 ps and then to 100 K, and relaxed it. r²SCAN at 500 eV (PAW, Γ point, dipole correction) then relaxed it for up to 12 steps, towards 0.12 eV/Å. Atoms tagged 0 stayed where the potentials put them, and those tagged 2 moved as one body. The undoped stacks' and crystalline oxides' values were calculated beforehand in the DFT code, with the same PAW files. A threshold shift is the vacuum step of a blank, which is the same stack with a layer of HfO₂, less this stack's.", "check_against_measurements": "This method missed its check: for six elements, differences between mean shifts were 0.32 V off, where 0.25 was allowed and predicting no change gives 0.44. That supports a large change's direction, and not its size. The other quantities are unchecked. Measured with Sc alone, in other stacks: −0.05 V for a whole film of its oxide, with fixed charge taken out (Adachi et al., ECS Transactions 11(4), 157, 2007). Measured with Sr alone, in other stacks: the most negative of five caps of unknown dose (Kirsch et al., Applied Physics Letters, 2008), whose shifts were 0.25 to 0.6 V in size (Sivasubramani et al., VLSI Symposium 2007).", "limits": "There is no silicon channel, gate metal or fixed charge, and the layer was put at the interface by hand. The potentials have no explicit long-range electrostatics. PET-MAD's energies favour large dipoles more than r²SCAN's do, so it probably exaggerates differences between layers. The slab's free faces can set its gap. The melt's height is fixed by an assumed volume for each oxide, which the added thickness mostly repeats.", "note": "This is one small glass. Its step scatters from glass to glass by 0.6 to 1.2 V, depending on the layer, so only the mean of many is a prediction. A state's shares are as the DFT code divides it among the atoms, and another division would give other shares.", "zero_of_the_shifts": "The blank only adds HfO₂ to HfO₂, which should shift nothing, yet its vacuum step lies 0.26 ± 0.05 V from that of the stack with no layer, for an unknown cause. So the zero of these shifts is unsure by about that much, and those from the blank were mostly more negative than the measured ones.", "threshold_shift_of_all_cells_V": {"mean": -0.715, "standard_error": 0.079, "cells": 128, "mean_from_the_stack_with_no_layer": -0.45}, "r2SCAN": {"vacuum_step_hafnia_less_silica_eV": 0.029, "slab_gap_eV": 3.886, "highest_filled_state_shares": {"O": 0.95, "Si": 0.0, "Hf": 0.04, "Sr": 0.0, "Sc": 0.0}, "lowest_empty_state_shares": {"O": 0.63, "Si": 0.14, "Hf": 0.01, "Sr": 0.11, "Sc": 0.1}, "threshold_shift_V": -1.306, "largest_force_left_eV_per_angstrom": 0.092, "dopants": {"Sc": {"effective_coordination_number": 4.36, "oxygen_bond_angstrom": 2.066, "share_of_its_oxygens_on_Si": 0.4, "share_of_its_oxygens_on_Hf": 0.53}, "Sr": {"effective_coordination_number": 4.77, "oxygen_bond_angstrom": 2.511, "share_of_its_oxygens_on_Si": 0.78, "share_of_its_oxygens_on_Hf": 0.33}}, "Si_O_Si_bridges": 42, "oxygens_on_one_Si": 12, "O_O_bonds": 0}, "structure_from_the_learned_potentials": {"cell_angstrom": [10.5, 10.5, 29.0], "elements": "O O O O O O Si O Si Si Si O O O O O Si Si Si O O O O O O Si Si Si O O O Si O O O O Si O O O O Si O O O O Si Si O O Si Si O O Si O O O O O Si Si Si Si O O O Si O O O Si O O Hf O O Hf Hf Hf O O O Hf O O O O Hf O O O Hf O O Hf O O O O Hf O Hf O O Hf O O O O O O Hf Hf Hf O Hf Hf O O O Hf Hf O Hf O O O Hf O Hf O O O O O O O O Hf Hf O O Hf O Sr O O O Sc Sc O Sr O Sr Sc O Sc Sr O O O", "tags": "010001100100101110101101100111011110100001101111011100001100000110101010222211121121122122122121222111221222211122111111122211121211212121222211111111111111111111", "positions_angstrom": [[2.609, 7.785, 8.303], [10.056, 6.257, 11.933], [5.663, 5.964, 8.52], [4.306, 8.141, 6.355], [8.296, 1.01, 6.191], [9.262, 8.668, 10.96], [9.742, 5.413, 13.314], [8.242, 5.737, 7.515], [5.286, 4.387, 8.454], [0.494, 6.956, 15.288], [10.488, 8.053, 6.469], [6.395, 3.799, 7.444], [4.534, 3.178, 12.177], [2.153, 3.563, 5.735], [5.57, 3.684, 9.883], [1.252, 9.793, 9.541], [4.98, 4.278, 13.328], [8.825, 5.439, 6.028], [1.278, 8.213, 9.096], [3.838, 4.085, 7.792], [5.362, 1.116, 10.524], [7.46, 0.829, 16.203], [0.274, 1.742, 6.024], [8.265, 4.706, 13.256], [8.543, 2.278, 14.246], [6.728, 1.001, 6.521], [0.624, 3.317, 6.269], [3.385, 6.144, 14.978], [7.602, 7.044, 9.833], [0.43, 1.921, 10.185], [6.477, 1.127, 8.149], [5.913, 0.118, 9.307], [6.091, 3.448, 14.239], [6.961, 9.66, 10.124], [7.05, 2.567, 12.008], [6.797, 8.0, 7.539], [1.369, 3.027, 9.121], [1.538, 8.068, 5.951], [9.853, 0.628, 8.219], [2.889, 5.972, 6.279], [6.051, 10.086, 6.098], [0.002, 7.83, 11.635], [1.948, 1.618, 8.398], [4.785, 4.361, 5.375], [3.336, 5.453, 16.385], [5.684, 5.604, 12.836], [5.636, 2.636, 11.092], [0.732, 0.741, 9.072], [9.567, 6.902, 5.731], [2.123, 4.004, 10.059], [8.837, 1.073, 15.403], [7.654, 8.324, 10.84], [9.976, 4.324, 5.699], [4.895, 9.647, 8.419], [7.15, 6.618, 8.332], [6.222, 2.207, 5.538], [0.705, 8.714, 12.716], [1.149, 7.408, 10.481], [7.487, 4.775, 5.266], [0.604, 3.731, 7.823], [3.409, 4.463, 6.258], [5.507, 8.925, 7.101], [6.265, 3.812, 5.824], [7.524, 3.278, 13.468], [9.022, 10.273, 14.425], [0.049, 7.833, 8.12], [0.433, 4.395, 13.56], [2.859, 7.511, 6.719], [1.945, 6.787, 14.496], [9.984, 9.557, 6.12], [6.802, 8.678, 15.292], [9.77, 0.587, 6.612], [8.832, 3.579, 21.72], [1.839, 8.83, 21.727], [7.082, 10.243, 22.206], [3.582, 1.184, 23.735], [0.147, 2.22, 19.866], [3.625, 0.69, 18.268], [1.877, 3.262, 19.646], [5.334, 2.331, 23.308], [1.85, 7.146, 18.114], [0.293, 8.485, 15.797], [3.587, 8.875, 23.686], [0.037, 0.833, 18.427], [9.634, 6.693, 14.351], [1.835, 6.108, 21.918], [7.085, 6.434, 23.73], [5.518, 9.826, 18.041], [7.083, 4.993, 22.204], [1.834, 3.58, 21.723], [8.805, 4.77, 18.099], [5.337, 3.577, 21.722], [3.583, 10.243, 22.209], [10.233, 1.166, 16.253], [8.833, 8.828, 21.724], [7.08, 5.909, 17.979], [0.085, 6.434, 23.732], [5.332, 0.856, 21.92], [7.084, 1.185, 23.73], [1.753, 4.588, 18.192], [0.093, 5.952, 18.356], [0.027, 4.743, 20.077], [8.833, 2.331, 23.305], [3.585, 3.626, 23.68], [7.058, 7.398, 19.529], [1.836, 7.579, 23.31], [1.834, 0.858, 21.919], [0.083, 1.186, 23.733], [3.586, 6.432, 23.731], [5.309, 1.863, 18.009], [0.005, 7.463, 19.783], [3.571, 4.696, 20.069], [0.084, 10.245, 22.208], [3.584, 4.993, 22.204], [8.792, 8.568, 19.564], [1.706, 1.054, 14.469], [5.343, 3.335, 19.597], [3.524, 5.92, 18.389], [7.099, 4.706, 20.058], [3.605, 7.44, 19.87], [5.083, 7.306, 17.804], [5.335, 7.58, 23.306], [1.834, 2.331, 23.308], [0.083, 8.876, 23.683], [5.341, 8.508, 19.606], [3.585, 9.973, 19.917], [7.019, 2.196, 19.871], [8.834, 0.855, 21.918], [1.797, 8.561, 19.566], [5.332, 8.828, 21.721], [7.079, 0.828, 18.343], [7.133, 9.966, 20.029], [5.335, 6.105, 21.915], [0.009, 9.995, 20.046], [7.081, 8.876, 23.68], [3.584, 2.163, 19.785], [7.084, 3.627, 23.682], [8.805, 1.953, 18.229], [0.081, 3.627, 23.679], [0.084, 4.995, 22.205], [8.834, 7.58, 23.309], [8.835, 6.107, 21.918], [8.846, 9.879, 17.963], [8.775, 3.423, 19.644], [3.604, 10.124, 16.307], [6.791, 10.276, 13.49], [8.868, 7.348, 17.725], [5.363, 4.75, 18.159], [1.887, 1.879, 17.868], [6.578, 6.813, 14.248], [5.037, 8.697, 16.359], [7.064, 8.17, 12.336], [0.349, 0.547, 12.674], [4.54, 7.268, 14.796], [1.431, 3.436, 15.786], [1.628, 10.236, 15.81], [0.367, 5.741, 16.319], [8.719, 8.757, 16.229], [2.057, 5.324, 11.873], [7.002, 6.046, 15.982], [1.616, 9.923, 18.029], [3.549, 4.773, 13.978]]}, "structure_after_r2SCAN": {"cell_angstrom": [10.5, 10.5, 29.0], "elements": "O O O O O O Si O Si Si Si O O O O O Si Si Si O O O O O O Si Si Si O O O Si O O O O Si O O O O Si O O O O Si Si O O Si Si O O Si O O O O O Si Si Si Si O O O Si O O O Si O O Hf O O Hf Hf Hf O O O Hf O O O O Hf O O O Hf O O Hf O O O O Hf O Hf O O Hf O O O O O O Hf Hf Hf O Hf Hf O O O Hf Hf O Hf O O O Hf O Hf O O O O O O O O Hf Hf O O Hf O Sr O O O Sc Sc O Sr O Sr Sc O Sc Sr O O O", "tags": "010001100100101110101101100111011110100001101111011100001100000110101010222211121121122122122121222111221222211122111111122211121211212121222211111111111111111111", "positions_angstrom": [[2.609, 7.785, 8.303], [9.887, 6.325, 11.768], [5.663, 5.964, 8.52], [4.306, 8.141, 6.355], [8.296, 1.01, 6.191], [9.188, 8.764, 10.917], [9.47, 5.413, 13.084], [8.242, 5.737, 7.515], [5.286, 4.387, 8.454], [0.164, 6.902, 15.088], [10.488, 8.053, 6.469], [6.395, 3.799, 7.444], [4.33, 3.083, 12.071], [2.153, 3.563, 5.735], [5.538, 3.66, 9.86], [1.267, 9.813, 9.498], [4.734, 4.253, 13.17], [8.825, 5.439, 6.028], [1.276, 8.229, 9.095], [3.838, 4.085, 7.792], [5.198, 1.082, 10.447], [7.05, 0.853, 15.92], [0.274, 1.742, 6.024], [8.002, 4.706, 12.972], [8.354, 2.368, 14.164], [6.728, 1.001, 6.521], [0.624, 3.317, 6.269], [3.059, 6.093, 14.771], [7.608, 7.065, 9.81], [0.43, 1.953, 10.133], [6.477, 1.127, 8.149], [5.877, 0.129, 9.291], [5.87, 3.485, 14.095], [6.93, 9.706, 10.109], [6.87, 2.472, 11.943], [6.797, 8.0, 7.539], [1.388, 3.028, 9.105], [1.538, 8.068, 5.951], [9.853, 0.628, 8.219], [2.889, 5.972, 6.279], [6.051, 10.086, 6.098], [-0.099, 7.899, 11.608], [1.967, 1.627, 8.368], [4.785, 4.361, 5.375], [2.948, 5.4, 16.164], [5.382, 5.577, 12.607], [5.478, 2.583, 11.036], [0.75, 0.758, 9.04], [9.567, 6.902, 5.731], [2.162, 4.017, 10.002], [8.481, 1.05, 15.211], [7.598, 8.355, 10.808], [9.976, 4.324, 5.699], [4.895, 9.647, 8.419], [7.15, 6.618, 8.332], [6.222, 2.207, 5.538], [0.552, 8.791, 12.713], [1.109, 7.478, 10.499], [7.487, 4.775, 5.266], [0.604, 3.731, 7.823], [3.409, 4.463, 6.258], [5.507, 8.925, 7.101], [6.265, 3.812, 5.824], [7.308, 3.29, 13.349], [8.633, 10.292, 14.174], [0.049, 7.833, 8.12], [0.138, 4.365, 13.312], [2.859, 7.511, 6.719], [1.606, 6.702, 14.277], [9.984, 9.557, 6.12], [6.446, 8.647, 15.104], [9.77, 0.587, 6.612], [8.398, 3.519, 21.452], [1.405, 8.77, 21.458], [6.648, 10.184, 21.937], [3.148, 1.124, 23.466], [-0.269, 2.161, 19.612], [3.209, 0.642, 18.023], [1.463, 3.198, 19.392], [4.9, 2.271, 23.04], [1.436, 7.098, 17.863], [-0.058, 8.42, 15.606], [3.153, 8.815, 23.417], [-0.367, 0.771, 18.187], [9.311, 6.669, 14.134], [1.401, 6.048, 21.649], [6.651, 6.375, 23.461], [5.1, 9.79, 17.787], [6.65, 4.934, 21.936], [1.4, 3.52, 21.454], [8.39, 4.707, 17.836], [4.903, 3.517, 21.453], [3.149, 10.183, 21.94], [9.874, 1.037, 16.054], [8.4, 8.768, 21.455], [6.667, 5.843, 17.753], [-0.349, 6.375, 23.463], [4.898, 0.797, 21.651], [6.65, 1.125, 23.462], [1.348, 4.537, 17.947], [-0.321, 5.891, 18.114], [-0.398, 4.68, 19.809], [8.399, 2.272, 23.037], [3.151, 3.566, 23.411], [6.641, 7.347, 19.259], [1.402, 7.519, 23.041], [1.4, 0.798, 21.65], [-0.351, 1.126, 23.464], [3.152, 6.373, 23.462], [4.884, 1.822, 17.733], [-0.414, 7.404, 19.528], [3.152, 4.627, 19.809], [-0.35, 10.185, 21.94], [3.15, 4.934, 21.935], [8.374, 8.515, 19.312], [1.357, 1.084, 14.282], [4.92, 3.278, 19.332], [3.108, 5.874, 18.16], [6.678, 4.653, 19.776], [3.187, 7.382, 19.629], [4.66, 7.267, 17.558], [4.901, 7.52, 23.037], [1.4, 2.271, 23.039], [-0.351, 8.816, 23.415], [4.918, 8.462, 19.352], [3.165, 9.91, 19.651], [6.596, 2.14, 19.598], [8.4, 0.795, 21.649], [1.379, 8.506, 19.308], [4.898, 8.769, 21.452], [6.654, 0.783, 18.077], [6.712, 9.912, 19.759], [4.901, 6.046, 21.647], [-0.425, 9.928, 19.775], [6.648, 8.817, 23.412], [3.174, 2.092, 19.536], [6.65, 3.568, 23.413], [8.397, 1.887, 17.972], [-0.353, 3.567, 23.41], [-0.35, 4.935, 21.936], [8.401, 7.52, 23.04], [8.401, 6.047, 21.649], [8.407, 9.815, 17.686], [8.36, 3.359, 19.38], [3.202, 10.068, 16.047], [6.387, 10.277, 13.372], [8.473, 7.28, 17.476], [4.944, 4.708, 17.904], [1.482, 1.831, 17.627], [6.254, 6.805, 14.037], [4.651, 8.66, 16.131], [6.92, 8.15, 12.245], [-0.03, 0.62, 12.53], [4.189, 7.226, 14.562], [1.105, 3.379, 15.568], [1.241, 10.189, 15.559], [-0.006, 5.666, 16.079], [8.363, 8.662, 16.008], [1.835, 5.338, 11.796], [6.626, 5.997, 15.734], [1.218, 9.874, 17.772], [3.287, 4.722, 13.794]]}, "run_times": ["melt and quench of 2 cells with the learned potential PET-MAD, 64 runs (162 atoms): 1,805 to 4,701 s each on 4 vCPUs (AMD EPYC, Intel Xeon).", "r²SCAN relaxation, 128 runs (162 atoms): 118 to 1,779 s each on 16 vCPUs (AMD EPYC, Intel Xeon).", "HSE06 single point, 4 runs (162 atoms): 430 to 992 s each on 16 vCPUs (AMD EPYC, Intel Xeon)."]}